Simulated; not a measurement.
{"formula": "Tl2CeU2S6", "space_group": "C2/m", "property": "plasma frequency and Fermi velocity", "method": {"name": "r²SCAN+rVV10", "program": "The DFT code and BoltzTraP2 26.3.1", "known_error": "In our tests on 28 metals, its plasma frequencies missed the measured ones by 13% in the median and were mostly too high, most of all in the magnets Fe and FeSn, at 1.7 and 2.6 times the measured."}, "notes": ["BoltzTraP2 interpolated the bands from 11641 irreducible k-points. The sums over the Fermi surface are at 300 K, without spin–orbit coupling. The plasma frequency is Drude's, unscreened. All electrons are taken to have one mean free path λ, which isn't calculated. Correlations that make electrons heavier are left out.", "In reality an actinide's 5f bands are much changed by spin–orbit coupling and by correlation, which are left out, so these figures are only a rough guide wherever those bands reach the Fermi level.", "These are the figures of the magnetic order that is given, and can change much with that order.", "Where Ce's 4f states lie at the Fermi level, their correlation can make the real velocity and plasma frequency far lower.", "The remaining notes are on the crystal's structure and ground state.", "r²SCAN leaves the 4f electron of trivalent Ce at the Fermi level, which can make an insulator a metal. A partly filled 4f shell has several states in r²SCAN, and a calculation can end in one that is up to 0.1 eV per atom above the lowest.", "A partly filled 5f shell has several states in r²SCAN, and a calculation can end in one that is up to 0.1 eV per atom above the lowest, with another gap and another ranking of the magnetic orders.", "The ground state's moments on uranium are the spins alone, without the orbital moments that spin–orbit coupling brings. The real moments on uranium, and their order, may be quite different, or they may vanish.", "r²SCAN puts the filled 5f levels of uranium too high and the empty ones too low, which can close a gap, and then makes its magnetic order unreliable.", "r²SCAN+rVV10 can give a metal moments that are too large, or that the real one lacks, and can choose the wrong order."], "caution": "Some of these results are doubtful; see the notes after them.", "structure": {"cell": {"a": 7.061, "b": 12.429, "c": 7.724, "beta": 107.51}, "sites": [["Tl", "4g", 0, 0.1652, 0], ["Ce", "2c", 0, 0, 0.5], ["U", "4h", 0, 0.3344, 0.5], ["S", "4i", 0.2764, 0, 0.2996], ["S", "8j", 0.2361, 0.1726, 0.6993]], "relaxed_in": "r²SCAN+rVV10", "starting_structure": "a calculated one from the Alexandria database"}, "values": {"plasma_frequency_eV": 0.56, "rms_fermi_velocity_1e5_m_per_s": 1.22, "resistivity_times_mean_free_path_1e-16_ohm_m2": 210, "lowest_plasma_frequency_eV": 0.22, "highest_plasma_frequency_eV": 0.88, "resistivity_times_mean_free_path_along_best_axis_1e-16_ohm_m2": 92.2, "resistivity_times_mean_free_path_along_worst_axis_1e-16_ohm_m2": 957, "spin_polarisation_of_current_percent": 100}, "ground_state": {"method": "r²SCAN+rVV10", "program": "dft", "energy_above_hull_meV_per_atom": 80, "magnetic_order": "ferromagnetic", "kind_of_order_is_decided_in_this_method": false}, "notes_on_the_results": {"notes": ["The plasma frequency is 0.88 eV along a, 0.34 along b and 0.22 normal to the ab plane, with a root mean square of 0.56.", "The resistivity times λ is 92.2 × 10⁻¹⁶ Ω m² along a, 419 along b and 957 normal to the ab plane, with a harmonic mean of 210.", "The mean plasma frequency is 0.56 eV for the majority spin and 0.00 eV for the minority spin, which add in squares. In these sums the two spins have 0.24 and 0.00 states per eV and atom. With one relaxation time, the current's spin polarisation is 100%, in favour of the majority spin.", "In this method it has few carriers, whose number rests on a slight overlap of the bands, so these figures are only rough.", "The remaining notes are on the crystal's structure and ground state.", "The magnetic order is undecided, since the lowest states are too close to rank with confidence.", "Spin–orbit coupling takes the ground state's density of states at the Fermi level from 0.29 to 0.36 per eV per atom."]}, "run_times": {"this_property": ["r²SCAN+rVV10 single point with band energies, 31 runs (11 atoms, 288 k-points, spin-polarised): from 5.2 min (bands at 320 k-points) to 13 min (bands at 776 k-points) on 16 vCPUs, summing to 4.8 h.", "BoltzTraP2, band interpolation and Boltzmann transport, 4 runs (11 atoms, 6 bands): from 2 s (504 irreducible k-points) to 7 s (1,372 irreducible k-points) on 4 vCPUs, summing to 15 s.", "BoltzTraP2, band interpolation and Boltzmann transport, 2 runs (11 atoms, 6 bands): 34 s (4,044 irreducible k-points) and 5.5 min (11,641 irreducible k-points) on 32 vCPUs (AMD EPYC).", "Together these used 80 vCPU-hours."]}}